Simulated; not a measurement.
{"formula": "V2Cu", "space_group": "P2_1/m", "property": "orbital make-up of the electronic states", "method": {"name": "r²SCAN, with Löwdin's projections of the states", "program": "our DFT code", "known_error": "In our tests on 61 crystals, our DFT code and VASP agreed within 0.05 eV on a centre and 1 point on a share nine times in ten, but another choice of orbitals often changes a share by 10 to 60% of itself, and typically moves a centre by 0.1 eV, or by 0.3 for an early metal's d and 0.7 for a metal's p."}, "notes": ["Our DFT code projects the states on free atoms' orbitals, made orthogonal by Löwdin's method, and our own script averages over energy, so counts and shares are approximate.", "A shell's centre is the mean energy of the middle 80% of its filled states, over all its element's atoms, and its marks are the means around their 10% and 90% points. Its count includes its share of the bonds, so a formally empty shell has one too.", "Energies are from the Fermi level, and states are counted down to −12 eV, or −17 for V 3d. A shell may have gaps between its marks, so its centre is a mean and needn't be a level. Weight in a distant band can pull a mark far out, and the centre too.", "Densities of states are of both spins, and are converged to about 5%, except beside narrow peaks and in dips. Those at the Fermi level are averaged over about 0.1 eV, so beside a steep edge they take in its tail.", "The rest of the states lies in shells that aren't named, such as most elements' outer s, or in no orbital, as between the atoms. Most metals' empty p shells aren't projected on, so their neighbours' counts and shares take in part of that weight.", "The remaining notes are on the crystal's structure and ground state.", "r²SCAN can give a metal moments that are too large, or that the real one lacks, and can choose the wrong order."], "structure": {"cell": {"a": 2.458, "b": 4.306, "c": 7.267, "beta": 94.04}, "sites": [["V", "2e", 0.0149, 0.25, 0.2378], ["V", "2e", 0.6835, 0.25, 0.5744], ["Cu", "2e", 0.423, 0.25, 0.9104]], "relaxed_in": "r²SCAN", "starting_structure": "a calculated one from the Alexandria database"}, "values": {"filled_shells": {"V 3d": {"electrons_per_atom": 4.0, "centre_eV": -1.6, "lower_mark_eV": -3.6, "upper_mark_eV": -0.4}, "Cu 3d": {"electrons_per_atom": 9.7, "centre_eV": -3.52, "lower_mark_eV": -4.5, "upper_mark_eV": -2.3}}, "states_at_the_fermi_level_per_eV_per_atom": 0.64, "mean_states_per_eV_per_atom_in_ranges_from_the_fermi_level": {"−1.5 to 0 eV": 1.14, "−0.3 to 0 eV": 0.73, "0 to 0.3 eV": 0.71, "0 to 1.5 eV": 0.78}, "shares_at_the_fermi_level_percent": {"V 3d": 78, "Cu 3d": 6, "the rest": 16}, "states_at_the_fermi_level_per_eV_per_atom_of_its_element": {"V 3d": 0.75, "Cu 3d": 0.12}}, "ground_state": {"method": "r²SCAN", "program": "our DFT code", "energy_above_hull_meV_per_atom": 18, "magnetic_order": "antiferromagnetic"}, "notes_on_the_results": {"notes": ["Within 1.5 eV of the Fermi level the density of states, per eV and atom and averaged over about 0.1 eV, is highest (1.46) at −0.95 eV. Within 1.5 eV of the Fermi level it is lowest (0.61) at +0.75 eV."]}, "run_times": {"this_property": ["Our DFT code, r²SCAN single point with density of states (12 atoms, 320 k-points, 1,890-point k-mesh for the density of states, spin-polarised): 62 s on 16 vCPUs (AMD EPYC)."]}}